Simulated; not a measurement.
{"formula": "ErPdSn", "space_group": "Pnma", "property": "optical response and colour of a metal", "method": {"name": "r²SCAN", "program": "our DFT code", "known_error": "In our tests on 21 metals, its reflectance near 633 nm missed the measured one by 4 percentage points in the median, but by 19 to 28 in copper, TiN and AuAl₂, and in an earlier test by 38 in VN."}, "notes": ["The spectrum is that of independent particles, without local fields or spin–orbit coupling. The free electrons' damping isn't calculated, but taken as 0.1 eV. The transitions between bands are smeared by 0.1 eV, and their lifetimes, which would smooth peaks and dips, are left out.", "A reflectance is a flat surface's at normal incidence, and the colour is that of its mirror reflection in daylight. They and ε are means over polarisations. The film is free-standing and has that mean ε, and the sunlight is AM1.5G. The sphere is far smaller than the wavelength, and a value for a range is a mean over photon energy.", "The 4f electrons of Er are held in the core, so every transition from or to them is missing.", "The lowest plasmon is taken as the first energy at which ε₁ rises through zero with an ε₂ under 2, or under 5 if that zero is sharp. The strongest peak of energy loss can lie far higher. Over 8 eV ε₁ often grazes zero, so the plasmon can be many eV wide, and another zero could have counted. Its energy hasn't been tested against measurement.", "The remaining notes are on the crystal's structure and ground state.", "A real form can lie above another if it is made at high pressure or temperature. DFT can also misrank two forms, as r²SCAN puts rutile above anatase, and hcp Co above bcc.", "Er is calculated as trivalent, with its 4f electrons held in the core, so their moment and levels are left out. Its PAW file is pslibrary's, regenerated with an added f projector that was set by agreement with VASP.", "The ground state's values with spin–orbit coupling are our DFT code's without it, plus the changes that VASP finds in r²SCAN, since our DFT code can't add it with our PAW files that hold 4f electrons in the core."], "structure": {"cell": {"a": 7.116, "b": 4.597, "c": 7.888}, "sites": [["Er", "4c", 0.0092, 0.25, 0.2081], ["Pd", "4c", 0.2962, 0.25, 0.9172], ["Sn", "4c", 0.1976, 0.25, 0.5884]], "relaxed_in": "r²SCAN", "starting_structure": "a calculated one from the Materials Project"}, "values": {"unscreened_plasma_energy_of_free_electrons_eV": 3.94, "least_unscreened_plasma_energy_over_polarisations_eV": 3.61, "polarisation_of_plasmon_and_onset": "along b", "lowest_plasmon_eV": 13.94, "interband_onset_eV": null, "reflectance_percent": {"450 nm": 38, "550 nm": 45, "633 nm": 51, "650 nm": 51}, "permittivity_at_633_nm": {"ε1": 0.06, "ε2": 14}, "interband_ε2": {"0.5 eV": 32, "0.75 eV": 17, "1 eV": 18, "1.25 eV": 19, "1.5 eV": 17, "2 eV": 14, "3 eV": 9.8, "5 eV": 8.8}, "colour_CIELAB": {"L*": 73, "a*": 3, "b*": 9, "C*": 9}, "sunlight_absorbed_by_an_opaque_piece_percent": 49, "daylight_through_a_10_nm_film_percent": 36, "width_of_hyperbolic_range_eV": 0.0, "absorption_of_a_small_sphere_in_water_um2_per_um3": {"400 to 700 nm": 19, "700 to 1350 nm": 7.4}, "mean_interband_ε2_from_800_to_2500_nm": 19}, "ground_state": {"method": "r²SCAN", "program": "our DFT code", "energy_above_hull_meV_per_atom": 14, "magnetic_order_without_4f_moments": "none"}, "notes_on_the_results": {"notes": ["The free electrons' plasma energy is 3.94 eV (3.8 along a, 4.4 along b and 3.6 along c). The plasmon is given for light polarised along b, where the crystal conducts best. That polarisation's ε₁ first rises through zero at 1.31 eV, but with an ε₂ of 10 that is too damped to count as a plasmon. The lowest zero that is sharp, or has little loss, is the plasmon at 13.94 eV.", "For light polarised along b, the ε₂ of the transitions between bands is already over 1 at 0.3 eV, the lowest energy that is looked at, so no onset is given. A clear window, in which it stays under 1 just above the plasmon, is looked for only where the plasmon lies under 5 eV.", "At 633 nm, by axis, ε is −8.0 + 13i along a, 1.6 + 13i along b and 6.5 + 17i along c. Depending on the polarisation, it reflects 62% along a, 45% along b and 46% along c, a contrast of 17 points.", "The absorption of a small sphere of it in water has no strong, clear peak between 0.5 and 5 eV, but rises to 57 μm² per μm³ by 5 eV. The sphere's plasmon needs ε₁ near −3.5 and a small ε₂.", "From 0.77 eV to 2.48 eV, ε₁ is negative for one polarisation and positive for another, and that is the widest of several such stretches. But to count as hyperbolic it has to be larger in size than ε₂ in both, and no such range is 0.05 eV wide. Within that stretch it comes nearest at 0.96 eV, where ε is 16 + 23i along a, −13 + 15i along b and −6.4 + 17i along c.", "The remaining notes are on the crystal's structure and ground state.", "The crystal lies 14 meV per atom above another structure of this formula, one from the Materials Project in space group P-62m."]}, "run_times": {"this_property": ["Our DFT code, r²SCAN single point with independent-particle optics (12 atoms, 224 k-points, 112-point k-mesh for the optics, 202 bands, k·p interpolation between the k-points): 2.8 min on 4 vCPUs (AMD EPYC)."]}}